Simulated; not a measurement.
{"formula": "Rh4GeAs3", "space_group": "Pm", "property": "optical response and colour of a metal", "method": {"name": "r²SCAN", "program": "dft", "known_error": "In our tests on 21 metals, its reflectance near 633 nm missed the measured one by 4 percentage points in the median, but by 19 to 28 in copper, TiN and AuAl₂, and in an earlier test by 38 in VN."}, "notes": ["The spectrum is that of independent particles, without local fields or spin–orbit coupling. The free electrons' damping isn't calculated, but taken as 0.1 eV. The transitions between bands are smeared by 0.1 eV, and their lifetimes, which would smooth peaks and dips, are left out.", "A reflectance is a flat surface's at normal incidence, and the colour is that of its mirror reflection in daylight. They and ε are means over polarisations. The film is free-standing and has that mean ε, and the sunlight is AM1.5G. The sphere is far smaller than the wavelength, and a value for a range is a mean over photon energy.", "The lowest plasmon is taken as the first energy at which ε₁ rises through zero with an ε₂ under 2, or under 5 if that zero is sharp. The strongest peak of energy loss can lie far higher. Over 8 eV ε₁ often grazes zero, so the plasmon can be many eV wide, and another zero could have counted. Its energy hasn't been tested against measurement."], "structure": {"cell": {"a": 5.591, "b": 3.619, "c": 6.103, "beta": 90.09}, "sites": [["Rh", "1a", 0, 0, 0], ["Rh", "1a", 0.4993, 0, 0.8931], ["Rh", "1b", 0.0004, 0.5, 0.3916], ["Rh", "1b", 0.4979, 0.5, 0.499], ["Ge", "1a", 0.8043, 0, 0.6077], ["As", "1a", 0.3064, 0, 0.2813], ["As", "1b", 0.1875, 0.5, 0.777], ["As", "1b", 0.6959, 0.5, 0.1086]], "relaxed_in": "r²SCAN", "starting_structure": "a calculated one from the Open Quantum Materials Database"}, "values": {"unscreened_plasma_energy_of_free_electrons_eV": 3.01, "least_unscreened_plasma_energy_over_polarisations_eV": 2.21, "polarisation_of_plasmon_and_onset": "in the direction in which the crystal conducts best", "lowest_plasmon_eV": 20.97, "interband_onset_eV": null, "reflectance_percent": {"450 nm": 49, "550 nm": 52, "633 nm": 52, "650 nm": 51}, "permittivity_at_633_nm": {"ε1": 12, "ε2": 23}, "interband_ε2": {"0.5 eV": 25, "0.75 eV": 22, "1 eV": 20, "1.25 eV": 21, "1.5 eV": 19, "2 eV": 23, "3 eV": 17, "5 eV": 13}, "colour_CIELAB": {"L*": 77, "a*": -1, "b*": 3, "C*": 3}, "sunlight_absorbed_by_an_opaque_piece_percent": 49, "daylight_through_a_10_nm_film_percent": 21, "width_of_hyperbolic_range_eV": 0.0, "absorption_of_a_small_sphere_in_water_um2_per_um3": {"400 to 700 nm": 11, "700 to 1350 nm": 3.9}, "mean_interband_ε2_from_800_to_2500_nm": 21}, "ground_state": {"method": "r²SCAN", "program": "dft", "energy_above_hull_meV_per_atom": 7, "magnetic_order": "none"}, "notes_on_the_results": {"notes": ["The free electrons' plasma energy is 3.01 eV (3.6 along b, 3.1 perpendicular to the ab plane and 2.2 along a). The plasmon is given for light polarised in the direction in which the crystal conducts best. That polarisation's ε₁ first rises through zero at 0.82 eV, but with an ε₂ of 35 that is too damped to count as a plasmon. The lowest zero that is sharp, or has little loss, is the plasmon at 20.97 eV.", "For light polarised in the direction in which the crystal conducts best, the ε₂ of the transitions between bands is already over 1 at 0.3 eV, the lowest energy that is looked at, so no onset is given. A clear window, in which it stays under 1 just above the plasmon, is looked for only where the plasmon lies under 5 eV.", "At 633 nm, depending on the polarisation, the reflectance runs from 46 to 55%, a contrast of 10 points by the unrounded values.", "The absorption of a small sphere of it in water has no strong, clear peak between 0.5 and 5 eV, but rises to 35 μm² per μm³ by 5 eV. The sphere's plasmon needs ε₁ near −3.5 and a small ε₂.", "From 4.02 eV to 5.55 eV, ε₁ is negative for one polarisation and positive for another, and that is the widest of several such stretches. But to count as hyperbolic it has to be larger in size than ε₂ in both, and no such range is 0.05 eV wide. Within that stretch it comes nearest at 5.27 eV, where ε is −1.4 + 15i along b and 1.4 + 14i at 12° from c."]}, "run_times": {"this_property": ["r²SCAN single point with independent-particle optics (8 atoms, 480 k-points, 240-point k-mesh for the optics, 122 bands, k·p interpolation between the k-points): 2.3 min on 4 vCPUs (AMD EPYC)."]}}